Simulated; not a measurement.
{"formula": "ZrPtGa", "space_group": "P-62c", "property": "surface energy and work function", "of": {"face": "(1 1 -2 2)", "terminations": ["Pt, with ZrPt at 0.33 Å beneath it as cut", "Pt, with Ga at 0.09 Å beneath it as cut"]}, "method": {"name": "r²SCAN on a slab", "program": "dft", "known_error": "In our r²SCAN tests, work functions were 0.2 eV too low on average and up to 0.7 (37 faces of 16 crystals), and five elements' mean surface energies within 21% of measurement; compounds' are untested."}, "notes": ["The surface stress is rough: in our test on one face of a metal, it went from 0.8 to 1.9 N/m with the mesh and the thickness.", "The slab's two sides differ, so its energy and stress are their means, and any pair of numbers is in the order of the terminations.", "The slab is bare and stoichiometric. A learned potential (PET-OMat) chose its cut and starting positions, from which r²SCAN relaxed it, with its middle held. A reconstruction may have been missed, and no other thickness was tried.", "The values leave out spin–orbit coupling."], "values": {"mean_surface_energy_J_per_m2": 1.71, "work_function_eV": [4.13, 4.41], "mean_tensile_surface_stress_averaged_over_directions_N_per_m": 2.1, "outer_atoms_move_out_from_slab_middle_A": [{"Pt": -0.27}, {"Pt": -0.32}]}, "structure": {"cell": {"a": 7.156, "c": 7.122}, "sites": [["Zr", "6h", 0.0219, 0.4087, 0.25], ["Pt", "2b", 0, 0, 0.25], ["Pt", "4f", "1/3", "2/3", 0.5316], ["Ga", "6g", 0.7332, 0, 0]], "relaxed_in": "r²SCAN", "starting_structure": "a calculated one from the Materials Project", "slab": {"atoms": 90, "thickness_A": 12.6, "surface_cell": {"a": 10.1, "b": 12.39, "gamma": 90.0}}}, "ground_state": {"method": "r²SCAN", "program": "dft", "energy_above_hull_meV_per_atom": 0, "magnetic_order": "none"}, "notes_on_the_results": {"notes": ["The cut breaks 14.4 Zr–Ga (2.99 to 3.15 Å), 11.2 Zr–Pt (2.79 to 2.88 Å), 8.0 Pt–Ga (2.61 to 2.67 Å), 8.0 Zr–Zr (3.57 to 3.58 Å) and 1.6 Pt–Pt (3.11 Å) bonds per nm², for the two new faces together.", "The remaining notes are on the crystal's structure and ground state.", "Spin–orbit coupling takes the ground state's density of states at the Fermi level from 0.36 to 0.27 per eV per atom."]}, "run_times": {"this_property": ["The learned potential PET-OMat, first guess at the structure, which DFT may not use (18 atoms): 7 s on 4 vCPUs (Intel Xeon).", "The learned potential PET-OMat, screening and relaxations of candidate slabs, 3 runs (at most 112 atoms): from 70 s (1 face) to 3.3 min (12 faces) on 16 vCPUs (AMD EPYC), summing to 5.8 min.", "r²SCAN relaxation in a fixed cell, 5 runs (cell with vacuum): from 39 s (36 atoms, 36 k-points, 5 steps) to 3.9 min (90 atoms, 12 k-points, 6 steps) on 16 vCPUs (AMD EPYC), summing to 11 min.", "r²SCAN single point, 2 runs: 8 s (18 atoms, 780 k-points) and 9 s (90 atoms, 30 k-points, cell with vacuum) on one H100 GPU.", "r²SCAN single point, 7 runs: from 25 s (18 atoms, 640 k-points) to 3.0 min (72 atoms, 32 k-points, cell with vacuum) on 16 vCPUs, summing to 10 min.", "Together these used 7.2 vCPU-hours and 17 s of an H100.", "These runs were for 5 cuts of its faces together."]}}